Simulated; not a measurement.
{"formula": "Nb2O5", "space_group": "I4/mmm", "property": "band gap under pressure", "method": {"name": "r²SCAN, from cells of slightly less and more volume with the shape and atoms relaxed, at 0 K", "program": "dft", "known_error": "In our tests of r²SCAN on nine mostly stiff crystals without moments, the gap's dE/d ln V was on average 1.0 eV from the measured one and its dE/dP 7 meV per GPa, though a soft crystal's error per GPa can be many times that."}, "notes": ["The remaining notes are on the crystal's structure and ground state.", "A real form can lie above another if it is made at high pressure or temperature. DFT can also misrank two forms, as r²SCAN puts rutile above anatase, and hcp Co above bcc.", "The gap in r²SCAN is typically 20 to 30% too narrow, by our tests."], "caution": "Some of these results are doubtful; see the notes after them.", "values": {"gap_slope_with_pressure_meV_per_GPa": -27.4, "gap_slope_with_log_volume_eV": 4.73, "least_direct_gap_slope_with_log_volume_eV": null, "hydrostatic_bulk_modulus_GPa": 173}, "structure": {"cell": {"a": 20.457, "c": 3.802}, "sites": [["Nb", "8i", 0.1313, 0, 0], ["Nb", "8i", 0.4003, 0, 0], ["Nb", "16l", 0.1351, 0.2662, 0], ["O", "8h", 0.0698, 0.0698, 0], ["O", "8h", 0.2061, 0.2061, 0], ["O", "8j", 0.0665, 0.5, 0], ["O", "8j", 0.3554, 0.5, 0], ["O", "16l", 0.0693, 0.2099, 0], ["O", "16l", 0.0687, 0.3475, 0], ["O", "16l", 0.2104, 0.3513, 0]], "relaxed_in": "r²SCAN", "starting_structure": "a calculated one from the Materials Project"}, "ground_state": {"method": "r²SCAN", "program": "dft", "energy_above_hull_meV_per_atom": 16, "band_gap_eV": 1.98, "magnetic_order": "none"}, "notes_on_the_results": {"notes": ["With 2% less and more volume (steps of 0.02 in ln V), and the shape and atoms relaxed, the pressure changes by +3.62 and −3.28 GPa, which is a bulk modulus of 173 GPa. Each 1% of volume changes a by 0.37% and c by 0.26%.", "The r²SCAN gap changes by −91 meV when squeezed and by +99 meV when stretched, so dE/d ln V is 4.73 eV and dE/dP is −27.4 meV per GPa.", "The least direct gap changes by −54 meV when squeezed and by +62 meV when stretched. Those make no single slope. The squeezed side alone gives a dE/d ln V of 2.68 eV and the stretched side 3.11, and neither counts as a result.", "Its elastic constants didn't settle whether the structure is mechanically stable, and these results are for it with its symmetry kept.", "The remaining notes are on the crystal's structure and ground state.", "The crystal lies 16 meV per atom above another structure of this formula, a measured one (COD 1528678) in space group C2/c."]}, "run_times": {"this_property": ["r²SCAN relaxation in a fixed cell, 7 runs (56 atoms, 80 k-points): from 42 s (4 steps) to 96 s (6 steps) on 16 vCPUs (AMD EPYC), summing to 7.2 min.", "r²SCAN single point with band energies, 3 runs (56 atoms, 12 k-points): from 16 s (bands at 16 k-points) to 18 s (bands at 17 k-points) on 16 vCPUs (AMD EPYC), summing to 52 s.", "Together these used 2.1 vCPU-hours."]}}